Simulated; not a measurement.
{"formula": "BaBiSbO6", "space_group": "P-31c", "property": "point defect", "of": {"defect": "Nd on Bi's site"}, "method": {"name": "r²SCAN supercell at one k-point, searched from several starting structures in PBEsol, corrected for its size, and set against HSE06's band edges, with the 4f electrons of Nd held in the core, as many as Nd³⁺ has", "program": "VASP 6.6.1, with our DFT code for the band edges and the permittivity, and pydefect 0.10.1 for the correction", "known_error": "This sort of defect wasn't checked systematically, but donors' levels deeper than 0.1 eV were 0.4 eV from measured ones on average, and anion vacancies' 0.6 eV; any level at which the 4f shell of Nd gains or loses an electron is missing, and so is any charge that needs one, and localised holes were up to 0.8 eV too deep; formation energies were 0.5 eV off for Schottky and Frenkel pairs, nearly all in halides, and a like calculation of neutral oxygen vacancies was 0.8 eV off."}, "notes": ["Charges from +4 to −2 were calculated, in a supercell of 54 atoms whose images lie 9.5 Å apart. There, at one mean-value k-point, away from Γ, VASP relaxed 27 defect structures with PBEsol, and then, with r²SCAN, the best at each charge that the defect held. A relaxation stops, often at its first step in the second functional, once it is predicted to gain under 4 meV more in the first or 8 meV in the second, and that gain is counted. One that runs out of steps may have up to 50 meV left. The size correction (after Kumagai and Oba) uses a static permittivity of 8.1 to 11.6 by axis.", "The 4f electrons of Nd are held in the core, so any band edge, level or trapping that they would bring is left out.", "The remaining notes are on the crystal's structure and ground state.", "The gap in r²SCAN is typically 20 to 30% too narrow, by our tests."], "caution": "Some of these results are doubtful; see the notes after them.", "values": {"host_band_gap_eV": 3.36, "stable_charges": null, "transition_levels": [{"charges": "+2/+1", "above_valence_band_eV": null, "below_conduction_band_eV": null}, {"charges": "+1/0", "above_valence_band_eV": null, "below_conduction_band_eV": null}, {"charges": "0/-1", "above_valence_band_eV": null, "below_conduction_band_eV": null}, {"charges": "-1/-2", "above_valence_band_eV": 2.37, "below_conduction_band_eV": 0.99, "kind": "hole localised at the defect"}], "formation_energy_with_fermi_level_at_valence_band_top_eV": {"+2": 2.01, "+1": null, "0": 3.92, "-1": 5.5, "-2": 7.87}, "formation_energy_with_fermi_level_in_mid_gap_eV": 3.83, "growth_for_these_energies": {"chemical_potentials_from_elements_at_0_K_eV": {"Nd": -9.24, "Bi": -3.02}, "in_equilibrium_with": ["solid BaBi₂O₆ (structure by analogy)", "solid Bi₄O₇ from the Materials Project", "solid Ba₂Bi₂O₇ (structure by analogy)", "solid NdBiO₄ (structure by analogy)"]}, "unpaired_electrons_outside_4f_shells": {"+2": 0, "0": 0, "-1": 1, "-2": 0}, "capture_of_a_carrier": {"charge_before": -1, "captures": "electron", "zero_phonon_line_eV": 0.99, "relaxation_energy_eV": 0.91, "mean_phonon_energy_meV": 47, "huang_rhys_factor": 19.4, "classical_barrier_to_nonradiative_capture_eV": 0.0, "emission_peak_if_radiative_eV": null, "emission_width_at_300_K_eV": null}}, "structure": {"cell": {"a": 5.469, "c": 11.574}, "sites": [["Ba", "2b", 0, 0, 0], ["Bi", "2c", "1/3", "2/3", 0.25], ["Sb", "2d", "2/3", "1/3", 0.25], ["O", "12i", 0.0149, 0.39, 0.6507]], "relaxed_in": "r²SCAN", "starting_structure": "a calculated one from the Alexandria database"}, "ground_state": {"method": "r²SCAN", "program": "our DFT code", "energy_above_hull_meV_per_atom": 3, "magnetic_order": "none"}, "notes_on_the_results": {"notes": ["Aligned by the mean electrostatic potential, HSE06's valence-band top lies 0.77 eV below r²SCAN's, and its conduction-band bottom 0.26 eV above r²SCAN's, whose gap is 2.32 eV with the supercell's settings. These values leave out spin–orbit coupling, which widens the ground state's gap by 0.03 eV. Unless it is said below, a deep level stays put while those edges move, so its depth changes by that edge's shift.", "The level (+1/0) isn't settled: at a charge of +1, its electron might trap itself in so polar a crystal, and no distortion that would trap it was calculated. Whatever that state's energy, the charges +2 and 0 cross 0.95 eV above the valence-band top and 2.40 eV below the conduction-band bottom. The charge of 0 may not be stable at all, since the state at a charge of +1 may lie lower. The level (0/−1) isn't settled, since if the localised hole comes out too deep, it comes out too near the valence band. The crossing (0/−2) doesn't depend on that, and lies 1.98 eV above the valence-band top. At the level (−1/−2) the hole is localised on a single O (one with 1 Ba, 1 Nd and 1 Sb neighbours). Its energy is taken from the orbital that it empties, in the distorted cell with that orbital filled, since r²SCAN would spread it out, and moves with the valence-band top from r²SCAN to HSE06.", "At a charge of −2, it has 6 O at 2.34 Å, where Bi had 6 O at 2.11 Å. At a charge of 0, it has 6 O at 2.25 to 2.47 Å, where Bi had 6 O at 2.11 Å, and lies 0.4 Å off the site, and one O atom has moved 1.5 Å off its site, and two O have formed a bond of 1.50 Å. At a charge of +2, it has 5 O at 2.19 to 2.62 Å, where Bi had 6 O at 2.11 Å (of which 1 O is now 2.79 Å away), and lies 0.7 Å off the site, and one O atom has moved 2.2 Å off its site, and two O have formed a bond of 1.34 Å. At a charge of −1 the defect has the localised hole. 60% of its orbital is on one O, with 28% in all on two more O, up to 4.6 Å away. The first O's bond to Sb, of 1.95 Å, lengthens by 0.07 Å, its bond to Nd, of 2.34 Å, lengthens by 0.01 Å, and its bond to Ba, of 2.59 Å, lengthens by 0.16 Å.", "By these energies the crystal can't form from O₂ at 1000 K and 1 bar (−1.10 eV for O), so, of the growths that its competing phases allow, the one that needs the least of that gas is taken, whether or not it is the best. These energies put the crystal 3 meV per atom above its competing phases of other formulas, which is within the functional's error, so it is taken as level with them, which narrows the chemical potentials' range or fixes them.", "At a charge of −1 the defect can capture an electron from the conduction-band bottom, which frees 0.99 eV. The atoms then move, by 3.8 amu^½ Å in mass-weighted distance, and give 0.91 eV to phonons, so the emission peaks at 0.08 eV. Of that relaxation, 0.36 eV is the correction for the cell's size, mostly for the ions' polarisation beyond it. The motion and its forces are only those within the cell. By the forces that set off that motion, the phonons' mean energy is 47 meV, and so the Huang–Rhys factor is 19. That makes the band 0.49 eV wide at half its height in the cold, and 0.57 eV at 300 K. The two states' parabolas cross 0.00 eV up, which is the classical barrier to capture without light. Any error in HSE06's gap passes into these energies. Stiff modes rule the phonons' mean energy, so the Huang–Rhys factor is a lower bound. This isn't the light of a transition within Nd's own d or f shells, which wasn't calculated. By these energies so much of what the capture frees goes to phonons that it would hardly give light, so its peak and width are only for information. The electron is taken from its band's edge, though by this method it first traps itself in this crystal, by 0.37 eV, which would lower the zero-phonon line by as much. In our tests in GaN, this method's emission peaks were 0.15 to 0.9 eV too low.", "These further numbers aren't settled. A state at a charge of +1 isn't counted, since this method can't put a further, loosely held hole on the same footing as the trapped first one. If it is counted, then by r²SCAN's own states, at +4, +3, +2, +1, 0, −1 and −2, without the trapped one, (+2/+1) lies 0.23 eV above the valence-band top, and (+1/0) lies 1.68 eV below the conduction-band bottom.", "There is only a bound on the energy at a charge of +1, so the levels on either side aren't settled. By this method a hole also traps itself in the perfect crystal, by 0.76 eV, so no more than the rest of its depth binds it to the defect.", "These numbers aren't settled, and are only for information. The charges that came out stable are +2, 0, −1 and −2. With the Fermi level at the valence-band top, the formation energy came out at 5.12 eV or less at a charge of +1. A bound isn't a run's energy, but that of the next charge with a weakly bound carrier added. Counted from the valence-band top, the runs put the level (+2/0) at 0.95 eV and the level (0/−1) at 1.58 eV.", "This Nd has no valence electron left to give once the defect's charge is −2, so at 0 and +2 the further holes are on the host's atoms. Only the nearest neighbours are listed, so longer bonds may be left out. In such a compound of Bi, HSE06's gap may be too wide as well as too narrow, and the levels' depths err with it. The edges' error also passes into the formation energies of charged states, and of those with a shallow or localised carrier."]}, "run_times": {"this_property": ["Our DFT code, r²SCAN single point (18 atoms, 48 k-points): 9 s on 4 vCPUs (AMD EPYC).", "Our DFT code, HSE06 single point with band energies (18 atoms, 48 k-points, bands at 1 k-point): 61 s on 16 vCPUs (AMD EPYC).", "Our DFT code, r²SCAN single point with band energies (18 atoms, 75 k-points, bands at 4 k-points): 12 s on 4 vCPUs (AMD EPYC).", "Our DFT code, r²SCAN DFPT Γ-point phonons, permittivity and Born charges with their ground state (18 atoms, 75 k-points, further k-points of its own for the field's response): 55 s on 16 vCPUs (AMD EPYC).", "pydefect, finite-size charge corrections, 35 runs: 2 to 4 s each on 4 vCPUs (AMD EPYC), summing to 79 s.", "Its runs, timed or not, include those on the perfect crystal, and any on an element, but not those behind its hull of competing phases."]}}